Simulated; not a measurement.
{"film": "borosilicate glass with four B to 15 Si", "guest": "V", "method": "Plane-wave PAW DFT in our DFT code, at Γ, in fixed periodic cells with one added atom of the guest. Many starts were proposed by a learned potential, and r²SCAN found every structure here, with a cutoff of 330 eV, coarse grids and a held total spin. Energies are single points at those structures, with a free spin and the program's search for lower electronic states, in r²SCAN, r²SCAN+rVV10 and PBEsol at 570 eV, and in HSE06 and DD-PBE0 at 510 eV. (The cutoffs are smooth, and the program's warnings quote their upper ends, 10% higher.) Another method may prefer another site, spin or path than r²SCAN's. DD-PBE0 is PBE0 with 1/ε∞ of exact exchange, here 0.47. A full shell with a wide gap was tested for a magnetic state only in r²SCAN. There is no spin–orbit coupling, and no thermal or zero-point term. A cell's highest filled and lowest empty Kohn–Sham levels are given where they lie at the guest, shifted for its images, which can put them outside the gap.", "cells": "The film is modelled by 5 periodic cells, with no surface, which were chosen from 12 for a low energy and a wide gap. Each was built from chosen groups, with no dangling bond, by Wooten, Winer and Weaire's bond switching on our own rough springs, at a chosen 2.12 g/cm³, so its chemistry is assumed, and a deposited film has more defects. The learned potential PET-MAD-S 1.6 then relaxed each, with or without a brief anneal, and kept whichever of 40 or more local disturbances lowered it, and r²SCAN+rVV10 relaxed it to zero stress. This record uses 2 of them.", "check_against_measurements": "We found no measured energy of solution or charge level to check these against. Ten ions' bonds in silica, two silicate glasses and As₂Se₃ were a mean of 3.7% from those in X-ray absorption, and mostly too long, which missed our mark of 3%. The measured ions have compensating charges nearby, which these lack, and six are in a glass of another composition.", "known_errors": "Cells scatter by a median 0.14 eV, and in 10 trials another seed's first search moved the stablest energy by a mean of 0.15 eV (each about 6% of a typical one), and at worst by 0.65 eV. In cells four times as large, 9 energies at charge +1 moved by a mean of 0.02 eV (about 1%), 16 at +2 by 0.10 eV (2%), and 10 at higher charges by 0.25 eV (5%), and at worst by 0.53 eV. About a tenth of charged sites have a potential that is centred away from the guest, and can be further off. VASP's r²SCAN, at the same structures, differed from 21 energies of solution by a mean of 0.04 eV (1.5%). A search twice as hard found a site over 0.1 eV lower for 16 of 81 charges, and ended that much higher for 3. Real films have rarer and deeper sites, and other defects, than a few small cells do, and their density may differ.", "film_alone": {"atoms_in_a_cell": {"Si": 30, "B": 8, "O": 72}, "density_g_per_cm3": 2.11, "r²SCAN_permittivity_at_Γ_as_a_median_of_three_cells": {"static": 3.62, "optical": 2.11}, "gap_at_Γ_eV": {"r²SCAN": 6.36, "r²SCAN+rVV10": 6.22, "PBEsol": 5.68, "HSE06": 7.48, "DD-PBE0": 10.54}}, "definitions": "An energy of solution is that of moving one atom from its own crystal (bcc V, relaxed in each semilocal method on a dense mesh), or from the vacuum, to the lowest site found in a cell. Any electrons go to or from the middle of that method's gap. A real contact sets another Fermi level, and each eV higher adds the charge × 1 eV, so a negative energy needn't mean that the metal dissolves. A charge is the whole cell's, and needn't be the guest's oxidation state. Its images are corrected by Kumagai and Oba's scheme. Charges from 0 to +3 were tried. A learned potential relaxed over 100 starts in a cell, in its voids and its bonds, and at each charge r²SCAN relaxed the lowest few and some others. The guest replaces no atom, so a slow reaction with the film could end lower. A charge has values only if r²SCAN leaves no loose electron, hole or spin in the film in at least half of the cells, though the film's own bonds may take up or give a pair of electrons. A level under 0 or over the gap lies in a band. Two of the film's atoms count as bonded up to 0.33 Å over their covalent radii's sum, unless both are Si, Ge, B or P and they share two or more N, O or C neighbours. A bond is listed as broken or made only if their distance also changes by over 0.5 Å, and a metal's contacts with metals, Si or Ge aren't listed.", "stablest_charge_at_mid-gap": {"r²SCAN": "+1", "r²SCAN+rVV10": "+1", "PBEsol": "+1", "HSE06": "+2", "DD-PBE0": "+2"}, "its_mean_energy_of_solution_eV": {"from_its_crystal": {"r²SCAN": 2.06, "r²SCAN+rVV10": 1.96, "PBEsol": 3.19}, "from_the_free_atom": {"r²SCAN": -2.59, "r²SCAN+rVV10": -2.95, "PBEsol": -2.78, "HSE06": -2.61, "DD-PBE0": -3.65}}, "references'_moments_μB": {"the_free_atom": 5.0}, "mean_charge_levels_over_the_valence_edge_eV": {"r²SCAN": {"+3/+2": -0.22, "+2/+1": 2.85, "+1/0": 4.07}, "r²SCAN+rVV10": {"+3/+2": -0.18, "+2/+1": 2.83, "+1/0": 4.07}, "PBEsol": {"+3/+2": 0.01, "+2/+1": 2.44, "+1/0": 3.58}, "HSE06": {"+3/+2": 0.42, "+2/+1": 3.78, "+1/0": 4.95}, "DD-PBE0": {"+3/+2": 1.85, "+2/+1": 5.94, "+1/0": 6.96}}, "methods_agree_on": {"the_stablest_charge": false, "the_sign_from_its_crystal": true, "the_sign_from_the_free_atom": true}, "by_charge": {"0": {"mean_from_its_crystal_eV": {"r²SCAN": 2.95, "r²SCAN+rVV10": 2.92, "PBEsol": 3.93}, "mean_from_the_free_atom_eV": {"r²SCAN": -1.7, "r²SCAN+rVV10": -1.99, "PBEsol": -2.04, "HSE06": -1.36, "DD-PBE0": -1.29}, "r²SCAN_lowest_sites": {"cell 1": {"from_its_crystal_eV": 3.01, "film's_bonds_changed": {"broken": {"Si–O": 1, "B–O": 1}, "made": {"Si–B": 1}}, "neighbours_Å": "O 1.93, O 1.99, O 2.16, O 2.44", "guest's_Bader_charge_e": 1.49, "cell's_moment_μB": 3.0, "guest's_Hirshfeld_moment_μB": 2.72, "highest_filled_level": {"over_the_film's_valence_edge_eV": 3.84, "share_on_the_guest": 0.8}, "lowest_empty_level": {"over_the_film's_valence_edge_eV": 5.53, "share_on_the_guest": 0.68}, "atoms_within_3.6_Å_of_the_guest_xyz": "O 1.71 0.88 0.08; O -0.43 0.06 1.94; O -1.09 1.78 0.55; O -1.62 -1.70 -0.67; B -0.76 1.32 1.92; Si 2.10 1.90 -1.06; O 1.14 1.52 -2.36; B -1.70 -2.64 0.38; O -2.83 0.36 -1.76; Si -2.77 -1.24 -1.77"}, "cell 2": {"from_its_crystal_eV": 2.9, "film's_bonds_changed": {"broken": {"Si–O": 1}, "made": {"B–O": 1}}, "neighbours_Å": "O 2.10, O 2.12, O 2.13, O 2.19, O 2.20, O 2.35", "guest's_Bader_charge_e": 1.54, "cell's_moment_μB": 3.0, "guest's_Hirshfeld_moment_μB": 2.69, "highest_filled_level": {"over_the_film's_valence_edge_eV": 3.23, "share_on_the_guest": 0.86}, "lowest_empty_level": {"over_the_film's_valence_edge_eV": 6.04, "share_on_the_guest": 0.77}, "atoms_within_3.6_Å_of_the_guest_xyz": "O -0.75 0.61 1.86; O 0.63 -1.17 -1.66; O 1.13 1.57 0.88; O 1.49 -1.46 0.69; O -0.91 -2.00 0.05; O -1.08 1.60 -1.33; B 0.00 1.96 1.78; Si 0.63 -2.54 -0.47; O -0.83 2.87 1.04; Si -0.97 -0.47 3.08; Si 3.08 -1.16 0.34; Si -1.15 3.08 -0.50; Si 2.72 1.80 0.68; Si 2.05 -1.36 -2.43; Si -1.70 -2.80 1.25; O -1.67 -1.81 2.51; O 3.44 0.35 0.80"}}}, "+1": {"mean_from_its_crystal_eV": {"r²SCAN": 2.06, "r²SCAN+rVV10": 1.96, "PBEsol": 3.19}, "mean_from_the_free_atom_eV": {"r²SCAN": -2.59, "r²SCAN+rVV10": -2.95, "PBEsol": -2.78, "HSE06": -2.57, "DD-PBE0": -2.98}, "r²SCAN_lowest_sites": {"cell 1": {"from_its_crystal_eV": 2.12, "charge_correction_in_that_eV": 0.45, "film's_bonds_changed": "none", "neighbours_Å": "O 2.16, O 2.22, O 2.32, O 2.38", "guest's_Bader_charge_e": 0.94, "cell's_moment_μB": 4.0, "guest's_Hirshfeld_moment_μB": 3.56, "highest_filled_level": {"over_the_film's_valence_edge_eV": 3.16, "share_on_the_guest": 0.83}, "lowest_empty_level": {"over_the_film's_valence_edge_eV": 5.22, "share_on_the_guest": 0.41}, "atoms_within_3.6_Å_of_the_guest_xyz": "O 0.81 1.92 -0.55; O -0.65 -2.13 -0.08; O -1.36 1.12 1.50; O 1.92 -0.24 -1.39; Si 2.24 1.36 -1.14; O -2.09 -1.27 1.86; B -0.01 3.07 -0.59; Si -2.72 0.17 1.59; Si -1.45 -2.62 1.30; O 0.63 -2.15 -2.42; Si -0.27 -3.04 -1.41; Si -0.97 2.67 1.95; O -0.61 3.44 0.56; O -3.52 0.23 0.19; Si 2.12 -1.52 -2.41"}, "cell 2": {"from_its_crystal_eV": 2.0, "charge_correction_in_that_eV": 0.45, "film's_bonds_changed": "none", "neighbours_Å": "O 2.19, O 2.20, O 2.23, O 2.24", "guest's_Bader_charge_e": 0.94, "cell's_moment_μB": 4.0, "guest's_Hirshfeld_moment_μB": 3.49, "highest_filled_level": {"over_the_film's_valence_edge_eV": 3.24, "share_on_the_guest": 0.88}, "atoms_within_3.6_Å_of_the_guest_xyz": "O -1.21 0.70 -1.68; O 1.45 0.33 1.62; O 0.93 -1.81 -0.90; O -1.53 1.51 0.62; Si -1.68 2.07 -0.89; Si 1.15 -2.94 0.33; Si 1.06 1.56 2.67; Si 2.70 -0.78 1.68; O 1.97 -2.21 1.52; Si -0.74 0.45 -3.25; O -0.51 1.52 2.98; Si 0.66 -2.19 -2.50; O -0.11 -1.01 -3.25; Si -1.78 2.08 2.15; O -0.64 3.25 -1.13; O -0.28 -3.42 0.89"}}}, "+2": {"mean_from_its_crystal_eV": {"r²SCAN": 2.39, "r²SCAN+rVV10": 2.25, "PBEsol": 3.6}, "mean_from_the_free_atom_eV": {"r²SCAN": -2.26, "r²SCAN+rVV10": -2.66, "PBEsol": -2.38, "HSE06": -2.61, "DD-PBE0": -3.65}, "r²SCAN_lowest_sites": {"cell 1": {"from_its_crystal_eV": 2.49, "charge_correction_in_that_eV": 1.73, "film's_bonds_changed": "none", "neighbours_Å": "O 2.14, O 2.17, O 2.18, O 2.18, O 2.20, O 2.23", "guest's_Bader_charge_e": 1.54, "cell's_moment_μB": 3.0, "guest's_Hirshfeld_moment_μB": 2.67, "highest_filled_level": {"over_the_film's_valence_edge_eV": 0.49, "share_on_the_guest": 0.83}, "lowest_empty_level": {"over_the_film's_valence_edge_eV": 2.88, "share_on_the_guest": 0.82}, "atoms_within_3.6_Å_of_the_guest_xyz": "O 0.91 -1.86 -0.54; O 0.11 0.39 -2.13; O -0.96 1.57 1.16; O 1.51 1.35 0.81; O -1.93 -0.52 -0.94; O -0.86 -1.84 0.92; B 0.03 -2.65 0.20; Si 0.45 1.95 1.93; Si -2.40 -1.55 0.29; Si -1.46 -0.03 -2.47; B -1.75 2.39 0.32; O -1.22 2.65 -0.90; Si 1.70 0.24 -2.59; O 2.58 0.97 -1.46; B 1.77 -2.27 -1.60; Si 2.65 2.00 -0.23; O 0.59 1.11 3.28; O 2.03 -1.35 -2.54"}, "cell 2": {"from_its_crystal_eV": 2.29, "charge_correction_in_that_eV": 1.72, "film's_bonds_changed": "none", "neighbours_Å": "O 2.06, O 2.11, O 2.17, O 2.18, O 2.29", "guest's_Bader_charge_e": 1.57, "cell's_moment_μB": 3.0, "guest's_Hirshfeld_moment_μB": 2.74, "highest_filled_level": {"over_the_film's_valence_edge_eV": -0.13, "share_on_the_guest": 0.86}, "lowest_empty_level": {"over_the_film's_valence_edge_eV": 2.24, "share_on_the_guest": 0.84}, "atoms_within_3.6_Å_of_the_guest_xyz": "O -1.16 1.47 0.84; O 1.36 -0.19 1.60; O -1.60 -1.33 0.60; O 1.25 -1.77 -0.24; O -1.56 1.01 -1.34; B -2.09 1.56 -0.19; Si 1.96 -1.71 1.25; B -1.27 1.35 2.26; B -1.88 -2.19 -0.52; O -1.73 0.17 2.74; Si 0.63 -2.97 -1.20; O -0.93 -3.10 -0.81; B 2.08 0.63 2.53; Si -2.32 -1.21 2.12"}}}, "+3": {"mean_from_its_crystal_eV": {"r²SCAN": 5.79, "r²SCAN+rVV10": 5.54, "PBEsol": 6.42}, "mean_from_the_free_atom_eV": {"r²SCAN": 1.14, "r²SCAN+rVV10": 0.63, "PBEsol": 0.45, "HSE06": 0.72, "DD-PBE0": -0.23}, "r²SCAN_lowest_sites": {"cell 1": {"from_its_crystal_eV": 5.79, "charge_correction_in_that_eV": 3.8, "film's_bonds_changed": "none", "neighbours_Å": "O 1.98, O 2.08, O 2.10, O 2.11, O 2.12, O 2.20, O 2.29", "guest's_Bader_charge_e": 1.94, "cell's_moment_μB": 2.0, "guest's_Hirshfeld_moment_μB": 1.84, "lowest_empty_level": {"over_the_film's_valence_edge_eV": -0.45, "share_on_the_guest": 0.76}, "atoms_within_3.6_Å_of_the_guest_xyz": "O 0.31 0.03 -1.95; O -0.68 -1.68 1.02; O -0.85 1.13 1.54; O 1.53 1.10 0.93; O -1.81 -0.68 -0.87; O 1.18 -1.84 -0.22; O -1.05 1.96 -0.57; B -1.63 1.98 0.68; B 0.22 -2.61 0.44; Si -1.29 -0.31 -2.43; Si 0.60 1.65 2.21; Si -2.30 -1.62 0.45; Si 1.95 0.02 -2.39; O 2.69 0.89 -1.28; Si 2.75 1.85 0.00; B 2.07 -2.38 -1.24"}, "cell 2": {"from_its_crystal_eV": 5.79, "charge_correction_in_that_eV": 3.81, "film's_bonds_changed": "none", "neighbours_Å": "O 2.05, O 2.08, O 2.10, O 2.11, O 2.18, O 2.19, O 2.26", "guest's_Bader_charge_e": 1.95, "cell's_moment_μB": 2.0, "guest's_Hirshfeld_moment_μB": 1.85, "lowest_empty_level": {"over_the_film's_valence_edge_eV": -0.62, "share_on_the_guest": 0.77}, "atoms_within_3.6_Å_of_the_guest_xyz": "O -1.16 -1.11 1.28; O -0.08 1.41 -1.52; O 0.28 -1.71 -1.19; O 1.00 -0.33 1.83; O -1.89 -0.56 -0.93; O 1.89 0.12 -1.09; O -0.97 1.99 0.46; B -1.12 2.17 -0.91; Si -1.19 -1.61 -2.04; Si 1.57 1.63 -1.75; Si -0.20 -1.19 2.65; Si -2.61 -1.19 0.49; Si 1.83 -1.39 -1.82; O 2.22 1.89 1.68; Si 2.32 0.51 2.49; O 2.10 2.76 -0.79; O -1.35 1.62 2.88"}}}}, "run_times": ["the guest's starting places, by geometry alone, 2 runs: 8 s each on 4 vCPUs (AMD EPYC 9755).", "relaxations with a learned potential, and not DFT, 16 runs (111 atoms): 4 to 20 s each on one shared H100.", "relaxations at each charge, in r²SCAN at the searches' cutoff, in our DFT code, 2 runs (111 atoms): 307 to 343 s each on one H100.", "single points in r²SCAN, then r²SCAN+rVV10, then PBEsol, with the search for lower states, in our DFT code, 10 runs (110 to 111 atoms): 58 to 289 s each on 8 vCPUs (AMD EPYC, AMD EPYC 9755).", "single points in HSE06, then DD-PBE0, with the search for lower states, in our DFT code, 2 runs (110 atoms): 16 to 19 s each on one H200.", "single points in HSE06, then DD-PBE0, with the search for lower states, in our DFT code, 8 runs (111 atoms): 29 to 47 s each on one H100.", "relaxations of the film with the guest taken out, in r²SCAN at the searches' cutoff, in our DFT code, 2 runs (110 atoms): 655 to 677 s each on 4 vCPUs (AMD EPYC 9755).", "the free atom in r²SCAN, in our DFT code (1 atoms): 92 s on 8 vCPUs (AMD EPYC).", "the free atom in r²SCAN+rVV10, in our DFT code (1 atoms): 97 s on 8 vCPUs (AMD EPYC).", "the free atom in PBEsol, in our DFT code (1 atoms): 85 s on 8 vCPUs (AMD EPYC).", "the free atom in HSE06, in our DFT code (1 atoms): 114 s on 8 vCPUs (AMD EPYC).", "the free atom in DD-PBE0, in our DFT code (1 atoms): 299 s on 8 vCPUs (AMD EPYC).", "the guest's own crystal, relaxed in r²SCAN, in our DFT code (1 atoms): 15 s on 8 vCPUs (AMD EPYC).", "the guest's own crystal, relaxed in r²SCAN+rVV10, in our DFT code (1 atoms): 14 s on 8 vCPUs (AMD EPYC).", "the guest's own crystal, relaxed in PBEsol, in our DFT code (1 atoms): 9 s on 8 vCPUs (AMD EPYC)."]}